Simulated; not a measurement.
{"formula": "Sn3P4", "space_group": "R-3m", "property": "Bader charges", "method": {"name": "r²SCAN+rVV10, with Bader's analysis of the density", "program": "our DFT code", "known_error": "In our tests on over 100 crystals, our DFT code's and VASP's mean charges of an element differed by 0.01 e in the median, and by about 0.3 e at most, in perchlorates, where our DFT code's match a calculation with all the electrons."}, "notes": ["Sites are numbered by element in the order of the structure's list, and are given only where an element's atoms differ by 0.05 e or more.", "A Bader charge is not an oxidation state: in a salt it's usually smaller, and in an alloy it also counts how the atoms share the space.", "Our own script averages the atoms' charges, and gives any maximum of the density on a bond between two like atoms of a non-metal or metalloid to those atoms.", "Electrons between the atoms, as in an electride, count as an atom's unless the density has a maximum there.", "The values leave out spin–orbit coupling."], "structure": {"cell": {"a": 4.074, "c": 34.93}, "sites": [["Sn", "3a", 0, 0, 0], ["Sn", "6c", 0, 0, 0.1336], ["P", "6c", 0, 0, 0.3709], ["P", "6c", 0, 0, 0.4323]], "relaxed_in": "r²SCAN+rVV10", "starting_structure": "a calculated one from the Alexandria database"}, "values": {"mean_charges_e": {"Sn": 0.79, "P": -0.59}, "charges_of_unlike_sites_e": {"Sn1": 1.12, "Sn2": 0.62, "P1": -0.55, "P2": -0.63}, "mean_basin_volumes_Å3": {"Sn": 22.5, "P": 25.0}}, "ground_state": {"method": "r²SCAN+rVV10", "program": "our DFT code", "energy_above_hull_meV_per_atom": 94, "magnetic_order": "none"}, "run_times": {"this_property": ["Our DFT code, r²SCAN+rVV10 single point with Bader charges (7 atoms, 675 k-points): 36 s on 4 vCPUs (Intel Xeon)."]}}